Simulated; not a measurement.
{"series": "Added O atoms in amorphous In–Ga oxide (In:Ga = 2:1)", "what_changes": "the site", "about": "These values are gathered from the members' own records, and the series may have further members that aren't given here. A pair of members is compared in the methods that have both. The methods disagree on it if two put it in opposite orders, each by more than any stated margin, and it's otherwise too close to tell if one is within that margin. Signs are counted likewise. A percentage is null where the mean size is within the margin. Agreement between methods doesn't show that they're right.", "quantities": [{"quantity": "the barrier of the lowest hop found at charge −2 (the spare oxide ion moves on), in eV"}, {"quantity": "the barrier of the lowest hop found at charge 0 (the O–O bond passes to another pair of O), in eV"}, {"quantity": "the level (0/−2) from the conduction edge, in eV", "methods_and_checks": ["Plane-wave PAW DFT in our DFT code, in periodic amorphous cells of about 72 metal atoms that a learned potential quenched and r²SCAN relaxed. r²SCAN found the structures, and the hybrids are single points there. DD-PBE0 has 1/ε∞ of exact exchange, and HISS is a double range-separated hybrid. Each site is an O that was chosen at random, apart from its cell's others. \"HSE06, relaxed\" is no single point, but has each structure converged again in HSE06. At each charge DFT relaxed starting structures about the site. Where a first round of those gave a form of the wanted sort, with an even number of electrons, a learned potential proposed more. The lowest form of that sort was taken, which needn't be the lowest in the cell. Where hops were searched, it then settled, step by step, into any lower minimum that it reaches with its charge kept, either over less than 0.2 eV or, if that minimum is no hop away, by a way no higher than its lowest hop. The film wasn't annealed about it. At −2 the added O is an oxide ion like the rest, and is taken to be the one that is left over when all O are matched to the perfect film's sites by the least movement. At 0 two O are bonded, as a peroxide. The first starts lay within about 3.5 Å of the chosen O, and were followed wherever they relaxed to. The charge −1, which has one hole within 4.2 Å of the added O, was searched from their forms. A single hole counts as trapped if two atoms have at least 0.45 of its spin in r²SCAN, by Hirshfeld's moments. r²SCAN tends to spread a hole, and to distort the film too little about it. It may find none where a hybrid would, and the hybrids' single points may bind one too weakly. That, or a missed form, would make the correlation energy U too low. So a hole was also relaxed in HSE06 directly, with the metals pushed back from one O near the defect, and the spin set there. It began from r²SCAN's lowest minimum, or from the form with no hole, and r²SCAN's starts may include its result. In \"HSE06, relaxed\", levels and comparisons between sites take the lower of the two forms, unless that hole went over 4.2 Å away. Where it's over 0.1 eV the lower, those comparisons leave out the other methods' values that involve this charge, as a film's means always do. They leave out those values in every method where HSE06's hole didn't stay at the defect, and r²SCAN's lies over 0.2 eV above one that spread or went elsewhere. A formation energy has the Fermi level at the same method's conduction edge, counts O from ½O₂ at rest, and has Kumagai and Oba's correction for a charge's images. A level (q/q′) is the Fermi level at which those charges' lowest forms tie. Unless they say otherwise, levels are counted from the same method's conduction edge in the perfect cell, with its atoms at rest, so a positive one is in the band. The valence edge is that cell's highest filled level, and a level under it means that the holes would rather be in the band. Two charges' forms may lie at different places, and what is calculated from both then includes the energy of that move. A site that has no such form, as one that traps nothing, has no value. At 30 sites of ten such defects in three compositions, r²SCAN's search was repeated with up to twice the starts and other random shakes. Of their 55 forms, 51 kept their energy within 0.05 eV. The other four differed by 0.3 to 0.5 eV (20 to 35% of r²SCAN's mean gap), two each way, so a search can miss a lower form. In cells four times as large, relaxed again in r²SCAN at the lower cutoff and with no new search, 55 formation energies moved by 0.13 eV, and 39 levels by 0.12 (root mean squares; both about 9% of that gap). Those of charged added O, of two holes and of two trapped electrons moved by up to 0.5. At the same structures, 16 r²SCAN levels differed in VASP by 0.04 eV, and 47 formation energies by 0.08 (root mean squares; 3 and 6% of that gap). From each method's conduction edge, 27 two-electron levels of added O, and of N, F or Cl in an O's place, lay on average 0.60 eV higher in r²SCAN than in the RPA with G₀W₀'s edge, and 0.42 higher in HSE06 (20 and 14% of G₀W₀'s gap). DD-PBE0's and HISS's differed from the RPA's by 2 and 4% of it (root mean squares). No energy or level of this defect in an amorphous film was compared with a measurement, so those and their trends with composition are unchecked. We found no sound measured energy of a peroxide of In, Ga or Zn. In crystals, the enthalpies of making Li₂O₂, SrO₂ and BaO₂ from their metals' oxides and O₂ were compared with measured ones, at 298 K and with r²SCAN's harmonic modes. HSE06's were too high by 0.29 eV for each added O (a root mean square; 49% of their size), which misses our bar of 0.2 eV, DD-PBE0's by 49%, HISS's by 41% and r²SCAN's by 27%. HSE06's changes between metals were off by 17% of the measured changes, within our bar of 50%. HSE06's gap of amorphous InGaZnO₄ is 21% under measured ones, and DD-PBE0's and HISS's are 8 to 9% over."], "members": [{"member": "cell 1, site 125", "note": "Its charges' forms lie 3.5 Å apart.", "r²SCAN": -0.37, "HSE06": -0.46, "DD-PBE0": -0.79, "HSE06, relaxed": -0.5}, {"member": "cell 1, site 134", "note": "Its charges' forms lie 4.4 Å apart. A form of it settled lower while its hops were searched.", "r²SCAN": -0.7, "HSE06": -0.79, "DD-PBE0": -1.13, "HSE06, relaxed": -0.83}, {"member": "cell 2, site 101", "r²SCAN": -0.38, "HSE06": -0.51, "DD-PBE0": -0.85, "HSE06, relaxed": -0.54}, {"member": "cell 2, site 149", "note": "Its charges' forms lie 8.2 Å apart.", "r²SCAN": -0.64, "HSE06": -0.74, "DD-PBE0": -1.09, "HSE06, relaxed": -0.79}, {"member": "cell 3, site 124", "note": "Its charges' forms lie 4.0 Å apart.", "r²SCAN": -0.59, "HSE06": -0.74, "DD-PBE0": -1.09, "HSE06, relaxed": -0.78}, {"member": "cell 3, site 81", "note": "Its charges' forms lie 3.0 Å apart.", "r²SCAN": -0.62, "HSE06": -0.72, "DD-PBE0": -1.06, "HSE06, relaxed": -0.76}, {"member": "cell 4, site 80", "note": "Its charges' forms lie 7.6 Å apart.", "r²SCAN": -0.63, "HSE06": -0.75, "DD-PBE0": -1.1}, {"member": "cell 4, site 85", "note": "Its charges' forms lie 7.7 Å apart. A form of it settled lower while its hops were searched.", "r²SCAN": -1.07, "HSE06": -1.31, "DD-PBE0": -1.66, "HSE06, relaxed": -1.35}, {"member": "cell 5, site 160", "note": "Its charges' forms lie 3.9 Å apart.", "r²SCAN": -0.59, "HSE06": -0.66, "DD-PBE0": -1.0, "HSE06, relaxed": -0.73}, {"member": "cell 5, site 170", "note": "Its defect led to a lower form of the cell. Its charges' forms lie 6.3 Å apart.", "r²SCAN": -0.67, "HSE06": -0.8, "DD-PBE0": -1.14}, {"member": "cell 6, site 137", "note": "Its defect led to a lower form of the cell. Its charges' forms lie 5.4 Å apart. A form of it settled lower while its hops were searched.", "r²SCAN": -1.04, "HSE06": -1.2, "DD-PBE0": -1.55, "HSE06, relaxed": -1.23}, {"member": "cell 6, site 78", "note": "Its charges' forms lie 6.4 Å apart. A form of it settled lower while its hops were searched.", "r²SCAN": -0.81, "HSE06": -1.0, "DD-PBE0": -1.34, "HSE06, relaxed": -1.04}, {"member": "cell 7, site 137", "note": "Its defect led to a lower form of the cell. Its charges' forms lie 2.1 Å apart.", "r²SCAN": -0.61, "HSE06": -0.75, "DD-PBE0": -1.1, "HSE06, relaxed": -0.77}, {"member": "cell 7, site 164", "note": "Its charges' forms lie 6.7 Å apart.", "r²SCAN": -0.67, "HSE06": -0.88, "DD-PBE0": -1.23, "HSE06, relaxed": -0.93}, {"member": "cell 8, site 142", "note": "Its charges' forms lie 3.3 Å apart.", "HSE06": -0.98, "DD-PBE0": -1.32, "HSE06, relaxed": -0.98}, {"member": "cell 8, site 99", "note": "Its defect led to a lower form of the cell.", "r²SCAN": -0.42, "HSE06": -0.51, "DD-PBE0": -0.84, "HSE06, relaxed": -0.54}]}, {"quantity": "the level (0/−1) from the conduction edge, in eV", "methods_and_checks": ["Plane-wave PAW DFT in our DFT code, in periodic amorphous cells of about 72 metal atoms that a learned potential quenched and r²SCAN relaxed. r²SCAN found the structures, and the hybrids are single points there. DD-PBE0 has 1/ε∞ of exact exchange, and HISS is a double range-separated hybrid. Each site is an O that was chosen at random, apart from its cell's others. \"HSE06, relaxed\" is no single point, but has each structure converged again in HSE06. At each charge DFT relaxed starting structures about the site. Where a first round of those gave a form of the wanted sort, with an even number of electrons, a learned potential proposed more. The lowest form of that sort was taken, which needn't be the lowest in the cell. Where hops were searched, it then settled, step by step, into any lower minimum that it reaches with its charge kept, either over less than 0.2 eV or, if that minimum is no hop away, by a way no higher than its lowest hop. The film wasn't annealed about it. At −2 the added O is an oxide ion like the rest, and is taken to be the one that is left over when all O are matched to the perfect film's sites by the least movement. At 0 two O are bonded, as a peroxide. The first starts lay within about 3.5 Å of the chosen O, and were followed wherever they relaxed to. The charge −1, which has one hole within 4.2 Å of the added O, was searched from their forms. A single hole counts as trapped if two atoms have at least 0.45 of its spin in r²SCAN, by Hirshfeld's moments. r²SCAN tends to spread a hole, and to distort the film too little about it. It may find none where a hybrid would, and the hybrids' single points may bind one too weakly. That, or a missed form, would make the correlation energy U too low. So a hole was also relaxed in HSE06 directly, with the metals pushed back from one O near the defect, and the spin set there. It began from r²SCAN's lowest minimum, or from the form with no hole, and r²SCAN's starts may include its result. In \"HSE06, relaxed\", levels and comparisons between sites take the lower of the two forms, unless that hole went over 4.2 Å away. Where it's over 0.1 eV the lower, those comparisons leave out the other methods' values that involve this charge, as a film's means always do. They leave out those values in every method where HSE06's hole didn't stay at the defect, and r²SCAN's lies over 0.2 eV above one that spread or went elsewhere. A formation energy has the Fermi level at the same method's conduction edge, counts O from ½O₂ at rest, and has Kumagai and Oba's correction for a charge's images. A level (q/q′) is the Fermi level at which those charges' lowest forms tie. Unless they say otherwise, levels are counted from the same method's conduction edge in the perfect cell, with its atoms at rest, so a positive one is in the band. The valence edge is that cell's highest filled level, and a level under it means that the holes would rather be in the band. Two charges' forms may lie at different places, and what is calculated from both then includes the energy of that move. A site that has no such form, as one that traps nothing, has no value. At 30 sites of ten such defects in three compositions, r²SCAN's search was repeated with up to twice the starts and other random shakes. Of their 55 forms, 51 kept their energy within 0.05 eV. The other four differed by 0.3 to 0.5 eV (20 to 35% of r²SCAN's mean gap), two each way, so a search can miss a lower form. In cells four times as large, relaxed again in r²SCAN at the lower cutoff and with no new search, 55 formation energies moved by 0.13 eV, and 39 levels by 0.12 (root mean squares; both about 9% of that gap). Those of charged added O, of two holes and of two trapped electrons moved by up to 0.5. At the same structures, 16 r²SCAN levels differed in VASP by 0.04 eV, and 47 formation energies by 0.08 (root mean squares; 3 and 6% of that gap). From each method's conduction edge, 27 two-electron levels of added O, and of N, F or Cl in an O's place, lay on average 0.60 eV higher in r²SCAN than in the RPA with G₀W₀'s edge, and 0.42 higher in HSE06 (20 and 14% of G₀W₀'s gap). DD-PBE0's and HISS's differed from the RPA's by 2 and 4% of it (root mean squares). No energy or level of this defect in an amorphous film was compared with a measurement, so those and their trends with composition are unchecked. We found no sound measured energy of a peroxide of In, Ga or Zn. In crystals, the enthalpies of making Li₂O₂, SrO₂ and BaO₂ from their metals' oxides and O₂ were compared with measured ones, at 298 K and with r²SCAN's harmonic modes. HSE06's were too high by 0.29 eV for each added O (a root mean square; 49% of their size), which misses our bar of 0.2 eV, DD-PBE0's by 49%, HISS's by 41% and r²SCAN's by 27%. HSE06's changes between metals were off by 17% of the measured changes, within our bar of 50%. HSE06's gap of amorphous InGaZnO₄ is 21% under measured ones, and DD-PBE0's and HISS's are 8 to 9% over."], "members": [{"member": "cell 1, site 125", "note": "Its charges' forms lie 3.6 Å apart.", "r²SCAN": 0.15, "HSE06": 0.28, "DD-PBE0": -0.05, "HSE06, relaxed": 0.22}, {"member": "cell 1, site 134", "note": "Its charges' forms lie 4.8 Å apart.", "HSE06": -0.36, "DD-PBE0": -0.7, "HSE06, relaxed": -0.37}, {"member": "cell 2, site 101", "r²SCAN": -0.02, "HSE06": 0.04, "HSE06, relaxed": 0.02}, {"member": "cell 2, site 149", "note": "Its charges' forms lie 8.2 Å apart.", "r²SCAN": -0.21, "HSE06": -0.04, "DD-PBE0": -0.37, "HSE06, relaxed": -0.09}, {"member": "cell 3, site 124", "note": "Its charges' forms lie 3.7 Å apart.", "r²SCAN": -0.31, "HSE06": -0.32, "DD-PBE0": -0.66, "HSE06, relaxed": -0.35}, {"member": "cell 3, site 81", "note": "Its charges' forms lie 3.0 Å apart.", "r²SCAN": -0.37, "HSE06": -0.28, "DD-PBE0": -0.61, "HSE06, relaxed": -0.3}, {"member": "cell 4, site 80", "note": "Its charges' forms lie 7.6 Å apart.", "r²SCAN": -0.36, "HSE06": -0.28, "DD-PBE0": -0.62, "HSE06, relaxed": -0.33}, {"member": "cell 4, site 85", "note": "Its charges' forms lie 7.9 Å apart.", "r²SCAN": -1.01, "HSE06": -1.09, "DD-PBE0": -1.43, "HSE06, relaxed": -1.13}, {"member": "cell 5, site 160", "note": "Its charges' forms lie 4.2 Å apart.", "r²SCAN": -0.47, "HSE06": -0.24, "HSE06, relaxed": -0.32}, {"member": "cell 5, site 170", "note": "Its defect led to a lower form of the cell. Its charges' forms lie 6.5 Å apart.", "r²SCAN": -0.38, "HSE06": -0.33, "DD-PBE0": -0.67, "HSE06, relaxed": -0.35}, {"member": "cell 6, site 137", "note": "Its defect led to a lower form of the cell. Its charges' forms lie 5.6 Å apart. A form of it settled lower while its hops were searched.", "r²SCAN": -0.88, "HSE06": -0.88, "DD-PBE0": -1.23, "HSE06, relaxed": -0.9}, {"member": "cell 6, site 78", "note": "Its charges' forms lie 5.3 Å apart.", "r²SCAN": -0.34, "HSE06": -0.31, "DD-PBE0": -0.65, "HSE06, relaxed": -0.36}, {"member": "cell 7, site 137", "note": "Its defect led to a lower form of the cell.", "r²SCAN": -0.22, "HSE06": -0.14, "HSE06, relaxed": -0.16}, {"member": "cell 7, site 164", "note": "Its charges' forms lie 6.7 Å apart.", "r²SCAN": -0.39, "HSE06": -0.39, "DD-PBE0": -0.74, "HSE06, relaxed": -0.45}, {"member": "cell 8, site 142", "note": "Its charges' forms lie 3.1 Å apart.", "r²SCAN": -0.25, "HSE06": -0.31, "DD-PBE0": -0.66, "HSE06, relaxed": -0.34}, {"member": "cell 8, site 99", "note": "Its defect led to a lower form of the cell.", "r²SCAN": 0.04, "DD-PBE0": -0.09, "HSE06, relaxed": 0.19}]}, {"quantity": "the level (−1/−2) from the conduction edge, in eV", "methods_and_checks": ["Plane-wave PAW DFT in our DFT code, in periodic amorphous cells of about 72 metal atoms that a learned potential quenched and r²SCAN relaxed. r²SCAN found the structures, and the hybrids are single points there. DD-PBE0 has 1/ε∞ of exact exchange, and HISS is a double range-separated hybrid. Each site is an O that was chosen at random, apart from its cell's others. \"HSE06, relaxed\" is no single point, but has each structure converged again in HSE06. At each charge DFT relaxed starting structures about the site. Where a first round of those gave a form of the wanted sort, with an even number of electrons, a learned potential proposed more. The lowest form of that sort was taken, which needn't be the lowest in the cell. Where hops were searched, it then settled, step by step, into any lower minimum that it reaches with its charge kept, either over less than 0.2 eV or, if that minimum is no hop away, by a way no higher than its lowest hop. The film wasn't annealed about it. At −2 the added O is an oxide ion like the rest, and is taken to be the one that is left over when all O are matched to the perfect film's sites by the least movement. At 0 two O are bonded, as a peroxide. The first starts lay within about 3.5 Å of the chosen O, and were followed wherever they relaxed to. The charge −1, which has one hole within 4.2 Å of the added O, was searched from their forms. A single hole counts as trapped if two atoms have at least 0.45 of its spin in r²SCAN, by Hirshfeld's moments. r²SCAN tends to spread a hole, and to distort the film too little about it. It may find none where a hybrid would, and the hybrids' single points may bind one too weakly. That, or a missed form, would make the correlation energy U too low. So a hole was also relaxed in HSE06 directly, with the metals pushed back from one O near the defect, and the spin set there. It began from r²SCAN's lowest minimum, or from the form with no hole, and r²SCAN's starts may include its result. In \"HSE06, relaxed\", levels and comparisons between sites take the lower of the two forms, unless that hole went over 4.2 Å away. Where it's over 0.1 eV the lower, those comparisons leave out the other methods' values that involve this charge, as a film's means always do. They leave out those values in every method where HSE06's hole didn't stay at the defect, and r²SCAN's lies over 0.2 eV above one that spread or went elsewhere. A formation energy has the Fermi level at the same method's conduction edge, counts O from ½O₂ at rest, and has Kumagai and Oba's correction for a charge's images. A level (q/q′) is the Fermi level at which those charges' lowest forms tie. Unless they say otherwise, levels are counted from the same method's conduction edge in the perfect cell, with its atoms at rest, so a positive one is in the band. The valence edge is that cell's highest filled level, and a level under it means that the holes would rather be in the band. Two charges' forms may lie at different places, and what is calculated from both then includes the energy of that move. A site that has no such form, as one that traps nothing, has no value. At 30 sites of ten such defects in three compositions, r²SCAN's search was repeated with up to twice the starts and other random shakes. Of their 55 forms, 51 kept their energy within 0.05 eV. The other four differed by 0.3 to 0.5 eV (20 to 35% of r²SCAN's mean gap), two each way, so a search can miss a lower form. In cells four times as large, relaxed again in r²SCAN at the lower cutoff and with no new search, 55 formation energies moved by 0.13 eV, and 39 levels by 0.12 (root mean squares; both about 9% of that gap). Those of charged added O, of two holes and of two trapped electrons moved by up to 0.5. At the same structures, 16 r²SCAN levels differed in VASP by 0.04 eV, and 47 formation energies by 0.08 (root mean squares; 3 and 6% of that gap). From each method's conduction edge, 27 two-electron levels of added O, and of N, F or Cl in an O's place, lay on average 0.60 eV higher in r²SCAN than in the RPA with G₀W₀'s edge, and 0.42 higher in HSE06 (20 and 14% of G₀W₀'s gap). DD-PBE0's and HISS's differed from the RPA's by 2 and 4% of it (root mean squares). No energy or level of this defect in an amorphous film was compared with a measurement, so those and their trends with composition are unchecked. We found no sound measured energy of a peroxide of In, Ga or Zn. In crystals, the enthalpies of making Li₂O₂, SrO₂ and BaO₂ from their metals' oxides and O₂ were compared with measured ones, at 298 K and with r²SCAN's harmonic modes. HSE06's were too high by 0.29 eV for each added O (a root mean square; 49% of their size), which misses our bar of 0.2 eV, DD-PBE0's by 49%, HISS's by 41% and r²SCAN's by 27%. HSE06's changes between metals were off by 17% of the measured changes, within our bar of 50%. HSE06's gap of amorphous InGaZnO₄ is 21% under measured ones, and DD-PBE0's and HISS's are 8 to 9% over."], "members": [{"member": "cell 1, site 125", "r²SCAN": -0.9, "DD-PBE0": -1.53, "HSE06, relaxed": -1.22}, {"member": "cell 1, site 134", "note": "A form of it settled lower while its hops were searched.", "r²SCAN": -0.88, "HSE06": -1.22, "DD-PBE0": -1.57, "HSE06, relaxed": -1.28}, {"member": "cell 2, site 101", "r²SCAN": -0.74, "HSE06": -1.07, "DD-PBE0": -1.42, "HSE06, relaxed": -1.1}, {"member": "cell 2, site 149", "r²SCAN": -1.06, "HSE06": -1.44, "DD-PBE0": -1.8, "HSE06, relaxed": -1.48}, {"member": "cell 3, site 124", "r²SCAN": -0.87, "HSE06": -1.16, "DD-PBE0": -1.51, "HSE06, relaxed": -1.21}, {"member": "cell 3, site 81", "r²SCAN": -0.87, "HSE06": -1.17, "DD-PBE0": -1.51, "HSE06, relaxed": -1.21}, {"member": "cell 4, site 80", "r²SCAN": -0.9, "HSE06": -1.23, "DD-PBE0": -1.57, "HSE06, relaxed": -1.3}, {"member": "cell 4, site 85", "note": "Its charges' forms lie 2.5 Å apart. A form of it settled lower while its hops were searched.", "r²SCAN": -1.13, "HSE06": -1.53, "DD-PBE0": -1.88, "HSE06, relaxed": -1.58}, {"member": "cell 5, site 160", "r²SCAN": -0.71, "HSE06": -1.07, "DD-PBE0": -1.42, "HSE06, relaxed": -1.14}, {"member": "cell 5, site 170", "note": "Its defect led to a lower form of the cell.", "r²SCAN": -0.95, "HSE06": -1.26, "DD-PBE0": -1.61, "HSE06, relaxed": -1.29}, {"member": "cell 6, site 137", "note": "Its defect led to a lower form of the cell.", "r²SCAN": -1.2, "HSE06": -1.53, "DD-PBE0": -1.87, "HSE06, relaxed": -1.56}, {"member": "cell 6, site 78", "note": "A form of it settled lower while its hops were searched.", "r²SCAN": -1.29, "HSE06": -1.69, "DD-PBE0": -2.03, "HSE06, relaxed": -1.73}, {"member": "cell 7, site 137", "note": "Its defect led to a lower form of the cell.", "r²SCAN": -1.0, "HSE06": -1.36, "DD-PBE0": -1.71, "HSE06, relaxed": -1.38}, {"member": "cell 7, site 164", "r²SCAN": -0.96, "HSE06": -1.37, "DD-PBE0": -1.72, "HSE06, relaxed": -1.41}, {"member": "cell 8, site 142", "r²SCAN": -1.38, "HSE06": -1.64, "DD-PBE0": -1.99, "HSE06, relaxed": -1.62}, {"member": "cell 8, site 99", "note": "Its defect led to a lower form of the cell.", "r²SCAN": -0.89, "HSE06": -1.25, "DD-PBE0": -1.6, "HSE06, relaxed": -1.28}]}, {"quantity": "the level (0/−2) over the valence edge, in eV", "methods_and_checks": ["Plane-wave PAW DFT in our DFT code, in periodic amorphous cells of about 72 metal atoms that a learned potential quenched and r²SCAN relaxed. r²SCAN found the structures, and the hybrids are single points there. DD-PBE0 has 1/ε∞ of exact exchange, and HISS is a double range-separated hybrid. Each site is an O that was chosen at random, apart from its cell's others. \"HSE06, relaxed\" is no single point, but has each structure converged again in HSE06. At each charge DFT relaxed starting structures about the site. Where a first round of those gave a form of the wanted sort, with an even number of electrons, a learned potential proposed more. The lowest form of that sort was taken, which needn't be the lowest in the cell. Where hops were searched, it then settled, step by step, into any lower minimum that it reaches with its charge kept, either over less than 0.2 eV or, if that minimum is no hop away, by a way no higher than its lowest hop. The film wasn't annealed about it. At −2 the added O is an oxide ion like the rest, and is taken to be the one that is left over when all O are matched to the perfect film's sites by the least movement. At 0 two O are bonded, as a peroxide. The first starts lay within about 3.5 Å of the chosen O, and were followed wherever they relaxed to. The charge −1, which has one hole within 4.2 Å of the added O, was searched from their forms. A single hole counts as trapped if two atoms have at least 0.45 of its spin in r²SCAN, by Hirshfeld's moments. r²SCAN tends to spread a hole, and to distort the film too little about it. It may find none where a hybrid would, and the hybrids' single points may bind one too weakly. That, or a missed form, would make the correlation energy U too low. So a hole was also relaxed in HSE06 directly, with the metals pushed back from one O near the defect, and the spin set there. It began from r²SCAN's lowest minimum, or from the form with no hole, and r²SCAN's starts may include its result. In \"HSE06, relaxed\", levels and comparisons between sites take the lower of the two forms, unless that hole went over 4.2 Å away. Where it's over 0.1 eV the lower, those comparisons leave out the other methods' values that involve this charge, as a film's means always do. They leave out those values in every method where HSE06's hole didn't stay at the defect, and r²SCAN's lies over 0.2 eV above one that spread or went elsewhere. A formation energy has the Fermi level at the same method's conduction edge, counts O from ½O₂ at rest, and has Kumagai and Oba's correction for a charge's images. A level (q/q′) is the Fermi level at which those charges' lowest forms tie. Unless they say otherwise, levels are counted from the same method's conduction edge in the perfect cell, with its atoms at rest, so a positive one is in the band. The valence edge is that cell's highest filled level, and a level under it means that the holes would rather be in the band. Two charges' forms may lie at different places, and what is calculated from both then includes the energy of that move. A site that has no such form, as one that traps nothing, has no value. At 30 sites of ten such defects in three compositions, r²SCAN's search was repeated with up to twice the starts and other random shakes. Of their 55 forms, 51 kept their energy within 0.05 eV. The other four differed by 0.3 to 0.5 eV (20 to 35% of r²SCAN's mean gap), two each way, so a search can miss a lower form. In cells four times as large, relaxed again in r²SCAN at the lower cutoff and with no new search, 55 formation energies moved by 0.13 eV, and 39 levels by 0.12 (root mean squares; both about 9% of that gap). Those of charged added O, of two holes and of two trapped electrons moved by up to 0.5. At the same structures, 16 r²SCAN levels differed in VASP by 0.04 eV, and 47 formation energies by 0.08 (root mean squares; 3 and 6% of that gap). From each method's conduction edge, 27 two-electron levels of added O, and of N, F or Cl in an O's place, lay on average 0.60 eV higher in r²SCAN than in the RPA with G₀W₀'s edge, and 0.42 higher in HSE06 (20 and 14% of G₀W₀'s gap). DD-PBE0's and HISS's differed from the RPA's by 2 and 4% of it (root mean squares). No energy or level of this defect in an amorphous film was compared with a measurement, so those and their trends with composition are unchecked. We found no sound measured energy of a peroxide of In, Ga or Zn. In crystals, the enthalpies of making Li₂O₂, SrO₂ and BaO₂ from their metals' oxides and O₂ were compared with measured ones, at 298 K and with r²SCAN's harmonic modes. HSE06's were too high by 0.29 eV for each added O (a root mean square; 49% of their size), which misses our bar of 0.2 eV, DD-PBE0's by 49%, HISS's by 41% and r²SCAN's by 27%. HSE06's changes between metals were off by 17% of the measured changes, within our bar of 50%. HSE06's gap of amorphous InGaZnO₄ is 21% under measured ones, and DD-PBE0's and HISS's are 8 to 9% over."], "members": [{"member": "cell 1, site 125", "note": "Its charges' forms lie 3.5 Å apart.", "r²SCAN": 1.07, "HSE06": 1.98, "DD-PBE0": 2.43, "HSE06, relaxed": 2.05}, {"member": "cell 1, site 134", "note": "Its charges' forms lie 4.4 Å apart. A form of it settled lower while its hops were searched.", "r²SCAN": 0.74, "HSE06": 1.65, "DD-PBE0": 2.08, "HSE06, relaxed": 1.72}, {"member": "cell 2, site 101", "r²SCAN": 1.16, "HSE06": 2.02, "DD-PBE0": 2.46, "HSE06, relaxed": 2.04}, {"member": "cell 2, site 149", "note": "Its charges' forms lie 8.2 Å apart.", "r²SCAN": 0.9, "HSE06": 1.79, "DD-PBE0": 2.23, "HSE06, relaxed": 1.8}, {"member": "cell 3, site 124", "note": "Its charges' forms lie 4.0 Å apart.", "r²SCAN": 0.79, "HSE06": 1.65, "DD-PBE0": 2.08, "HSE06, relaxed": 1.66}, {"member": "cell 3, site 81", "note": "Its charges' forms lie 3.0 Å apart.", "r²SCAN": 0.76, "HSE06": 1.67, "DD-PBE0": 2.11, "HSE06, relaxed": 1.69}, {"member": "cell 4, site 80", "note": "Its charges' forms lie 7.6 Å apart.", "r²SCAN": 0.87, "HSE06": 1.76, "DD-PBE0": 2.2, "HSE06, relaxed": 1.77}, {"member": "cell 4, site 85", "note": "Its charges' forms lie 7.7 Å apart. A form of it settled lower while its hops were searched.", "r²SCAN": 0.43, "HSE06": 1.2, "DD-PBE0": 1.64, "HSE06, relaxed": 1.24}, {"member": "cell 5, site 160", "note": "Its charges' forms lie 3.9 Å apart.", "HSE06": 1.73, "DD-PBE0": 2.17, "HSE06, relaxed": 1.6}, {"member": "cell 5, site 170", "note": "Its defect led to a lower form of the cell. Its charges' forms lie 6.3 Å apart.", "r²SCAN": 0.79, "HSE06": 1.64, "DD-PBE0": 2.08, "HSE06, relaxed": 1.66}, {"member": "cell 6, site 137", "note": "Its defect led to a lower form of the cell. Its charges' forms lie 5.4 Å apart. A form of it settled lower while its hops were searched.", "HSE06": 1.28, "DD-PBE0": 1.71, "HSE06, relaxed": 1.29}, {"member": "cell 6, site 78", "note": "Its charges' forms lie 6.4 Å apart. A form of it settled lower while its hops were searched.", "r²SCAN": 0.74, "HSE06": 1.56, "DD-PBE0": 2.0, "HSE06, relaxed": 1.58}, {"member": "cell 7, site 137", "note": "Its defect led to a lower form of the cell. Its charges' forms lie 2.1 Å apart.", "r²SCAN": 0.47, "HSE06": 1.38, "DD-PBE0": 1.82, "HSE06, relaxed": 1.42}, {"member": "cell 7, site 164", "note": "Its charges' forms lie 6.7 Å apart.", "r²SCAN": 0.7, "DD-PBE0": 1.92, "HSE06, relaxed": 1.52}, {"member": "cell 8, site 142", "note": "Its charges' forms lie 3.3 Å apart.", "r²SCAN": 0.54, "HSE06": 1.35, "DD-PBE0": 1.78, "HSE06, relaxed": 1.39}, {"member": "cell 8, site 99", "note": "Its defect led to a lower form of the cell.", "r²SCAN": 0.81, "HSE06": 1.75, "DD-PBE0": 2.2, "HSE06, relaxed": 1.8}]}, {"quantity": "the level (0/−1) over the valence edge, in eV", "methods_and_checks": ["Plane-wave PAW DFT in our DFT code, in periodic amorphous cells of about 72 metal atoms that a learned potential quenched and r²SCAN relaxed. r²SCAN found the structures, and the hybrids are single points there. DD-PBE0 has 1/ε∞ of exact exchange, and HISS is a double range-separated hybrid. Each site is an O that was chosen at random, apart from its cell's others. \"HSE06, relaxed\" is no single point, but has each structure converged again in HSE06. At each charge DFT relaxed starting structures about the site. Where a first round of those gave a form of the wanted sort, with an even number of electrons, a learned potential proposed more. The lowest form of that sort was taken, which needn't be the lowest in the cell. Where hops were searched, it then settled, step by step, into any lower minimum that it reaches with its charge kept, either over less than 0.2 eV or, if that minimum is no hop away, by a way no higher than its lowest hop. The film wasn't annealed about it. At −2 the added O is an oxide ion like the rest, and is taken to be the one that is left over when all O are matched to the perfect film's sites by the least movement. At 0 two O are bonded, as a peroxide. The first starts lay within about 3.5 Å of the chosen O, and were followed wherever they relaxed to. The charge −1, which has one hole within 4.2 Å of the added O, was searched from their forms. A single hole counts as trapped if two atoms have at least 0.45 of its spin in r²SCAN, by Hirshfeld's moments. r²SCAN tends to spread a hole, and to distort the film too little about it. It may find none where a hybrid would, and the hybrids' single points may bind one too weakly. That, or a missed form, would make the correlation energy U too low. So a hole was also relaxed in HSE06 directly, with the metals pushed back from one O near the defect, and the spin set there. It began from r²SCAN's lowest minimum, or from the form with no hole, and r²SCAN's starts may include its result. In \"HSE06, relaxed\", levels and comparisons between sites take the lower of the two forms, unless that hole went over 4.2 Å away. Where it's over 0.1 eV the lower, those comparisons leave out the other methods' values that involve this charge, as a film's means always do. They leave out those values in every method where HSE06's hole didn't stay at the defect, and r²SCAN's lies over 0.2 eV above one that spread or went elsewhere. A formation energy has the Fermi level at the same method's conduction edge, counts O from ½O₂ at rest, and has Kumagai and Oba's correction for a charge's images. A level (q/q′) is the Fermi level at which those charges' lowest forms tie. Unless they say otherwise, levels are counted from the same method's conduction edge in the perfect cell, with its atoms at rest, so a positive one is in the band. The valence edge is that cell's highest filled level, and a level under it means that the holes would rather be in the band. Two charges' forms may lie at different places, and what is calculated from both then includes the energy of that move. A site that has no such form, as one that traps nothing, has no value. At 30 sites of ten such defects in three compositions, r²SCAN's search was repeated with up to twice the starts and other random shakes. Of their 55 forms, 51 kept their energy within 0.05 eV. The other four differed by 0.3 to 0.5 eV (20 to 35% of r²SCAN's mean gap), two each way, so a search can miss a lower form. In cells four times as large, relaxed again in r²SCAN at the lower cutoff and with no new search, 55 formation energies moved by 0.13 eV, and 39 levels by 0.12 (root mean squares; both about 9% of that gap). Those of charged added O, of two holes and of two trapped electrons moved by up to 0.5. At the same structures, 16 r²SCAN levels differed in VASP by 0.04 eV, and 47 formation energies by 0.08 (root mean squares; 3 and 6% of that gap). From each method's conduction edge, 27 two-electron levels of added O, and of N, F or Cl in an O's place, lay on average 0.60 eV higher in r²SCAN than in the RPA with G₀W₀'s edge, and 0.42 higher in HSE06 (20 and 14% of G₀W₀'s gap). DD-PBE0's and HISS's differed from the RPA's by 2 and 4% of it (root mean squares). No energy or level of this defect in an amorphous film was compared with a measurement, so those and their trends with composition are unchecked. We found no sound measured energy of a peroxide of In, Ga or Zn. In crystals, the enthalpies of making Li₂O₂, SrO₂ and BaO₂ from their metals' oxides and O₂ were compared with measured ones, at 298 K and with r²SCAN's harmonic modes. HSE06's were too high by 0.29 eV for each added O (a root mean square; 49% of their size), which misses our bar of 0.2 eV, DD-PBE0's by 49%, HISS's by 41% and r²SCAN's by 27%. HSE06's changes between metals were off by 17% of the measured changes, within our bar of 50%. HSE06's gap of amorphous InGaZnO₄ is 21% under measured ones, and DD-PBE0's and HISS's are 8 to 9% over."], "members": [{"member": "cell 1, site 125", "note": "Its charges' forms lie 3.6 Å apart.", "r²SCAN": 1.59, "HSE06": 2.72, "DD-PBE0": 3.17, "HSE06, relaxed": 2.77}, {"member": "cell 1, site 134", "note": "Its charges' forms lie 4.8 Å apart.", "r²SCAN": 0.91, "HSE06": 2.08, "DD-PBE0": 2.52, "HSE06, relaxed": 2.18}, {"member": "cell 2, site 101", "r²SCAN": 1.51, "HSE06": 2.58, "DD-PBE0": 3.02, "HSE06, relaxed": 2.6}, {"member": "cell 2, site 149", "note": "Its charges' forms lie 8.2 Å apart.", "r²SCAN": 1.32, "HSE06": 2.49, "DD-PBE0": 2.94, "HSE06, relaxed": 2.49}, {"member": "cell 3, site 124", "note": "Its charges' forms lie 3.7 Å apart.", "r²SCAN": 1.07, "HSE06": 2.07, "DD-PBE0": 2.51, "HSE06, relaxed": 2.09}, {"member": "cell 3, site 81", "note": "Its charges' forms lie 3.0 Å apart.", "r²SCAN": 1.01, "HSE06": 2.11, "DD-PBE0": 2.56, "HSE06, relaxed": 2.14}, {"member": "cell 4, site 80", "note": "Its charges' forms lie 7.6 Å apart.", "r²SCAN": 1.14, "HSE06": 2.23, "DD-PBE0": 2.67, "HSE06, relaxed": 2.26}, {"member": "cell 4, site 85", "note": "Its charges' forms lie 7.9 Å apart.", "HSE06": 1.42, "DD-PBE0": 1.86, "HSE06, relaxed": 1.46}, {"member": "cell 5, site 160", "note": "Its charges' forms lie 4.2 Å apart.", "r²SCAN": 0.94, "HSE06": 2.14, "DD-PBE0": 2.59, "HSE06, relaxed": 2.01}, {"member": "cell 5, site 170", "note": "Its defect led to a lower form of the cell. Its charges' forms lie 6.5 Å apart.", "r²SCAN": 1.07, "HSE06": 2.1, "DD-PBE0": 2.55, "HSE06, relaxed": 2.13}, {"member": "cell 6, site 137", "note": "Its defect led to a lower form of the cell. Its charges' forms lie 5.6 Å apart. A form of it settled lower while its hops were searched.", "r²SCAN": 0.64, "HSE06": 1.6, "DD-PBE0": 2.03, "HSE06, relaxed": 1.62}, {"member": "cell 6, site 78", "note": "Its charges' forms lie 5.3 Å apart.", "r²SCAN": 1.21, "HSE06": 2.25, "DD-PBE0": 2.69, "HSE06, relaxed": 2.26}, {"member": "cell 7, site 137", "note": "Its defect led to a lower form of the cell.", "r²SCAN": 0.86, "HSE06": 1.98, "DD-PBE0": 2.43, "HSE06, relaxed": 2.03}, {"member": "cell 7, site 164", "note": "Its charges' forms lie 6.7 Å apart.", "r²SCAN": 0.99, "HSE06": 1.99, "DD-PBE0": 2.41, "HSE06, relaxed": 2.0}, {"member": "cell 8, site 142", "note": "Its charges' forms lie 3.1 Å apart.", "r²SCAN": 1.1, "HSE06": 2.01, "DD-PBE0": 2.45, "HSE06, relaxed": 2.02}, {"member": "cell 8, site 99", "note": "Its defect led to a lower form of the cell.", "r²SCAN": 1.27, "HSE06": 2.49, "DD-PBE0": 2.95, "HSE06, relaxed": 2.53}]}, {"quantity": "the level (−1/−2) over the valence edge, in eV", "methods_and_checks": ["Plane-wave PAW DFT in our DFT code, in periodic amorphous cells of about 72 metal atoms that a learned potential quenched and r²SCAN relaxed. r²SCAN found the structures, and the hybrids are single points there. DD-PBE0 has 1/ε∞ of exact exchange, and HISS is a double range-separated hybrid. Each site is an O that was chosen at random, apart from its cell's others. \"HSE06, relaxed\" is no single point, but has each structure converged again in HSE06. At each charge DFT relaxed starting structures about the site. Where a first round of those gave a form of the wanted sort, with an even number of electrons, a learned potential proposed more. The lowest form of that sort was taken, which needn't be the lowest in the cell. Where hops were searched, it then settled, step by step, into any lower minimum that it reaches with its charge kept, either over less than 0.2 eV or, if that minimum is no hop away, by a way no higher than its lowest hop. The film wasn't annealed about it. At −2 the added O is an oxide ion like the rest, and is taken to be the one that is left over when all O are matched to the perfect film's sites by the least movement. At 0 two O are bonded, as a peroxide. The first starts lay within about 3.5 Å of the chosen O, and were followed wherever they relaxed to. The charge −1, which has one hole within 4.2 Å of the added O, was searched from their forms. A single hole counts as trapped if two atoms have at least 0.45 of its spin in r²SCAN, by Hirshfeld's moments. r²SCAN tends to spread a hole, and to distort the film too little about it. It may find none where a hybrid would, and the hybrids' single points may bind one too weakly. That, or a missed form, would make the correlation energy U too low. So a hole was also relaxed in HSE06 directly, with the metals pushed back from one O near the defect, and the spin set there. It began from r²SCAN's lowest minimum, or from the form with no hole, and r²SCAN's starts may include its result. In \"HSE06, relaxed\", levels and comparisons between sites take the lower of the two forms, unless that hole went over 4.2 Å away. Where it's over 0.1 eV the lower, those comparisons leave out the other methods' values that involve this charge, as a film's means always do. They leave out those values in every method where HSE06's hole didn't stay at the defect, and r²SCAN's lies over 0.2 eV above one that spread or went elsewhere. A formation energy has the Fermi level at the same method's conduction edge, counts O from ½O₂ at rest, and has Kumagai and Oba's correction for a charge's images. A level (q/q′) is the Fermi level at which those charges' lowest forms tie. Unless they say otherwise, levels are counted from the same method's conduction edge in the perfect cell, with its atoms at rest, so a positive one is in the band. The valence edge is that cell's highest filled level, and a level under it means that the holes would rather be in the band. Two charges' forms may lie at different places, and what is calculated from both then includes the energy of that move. A site that has no such form, as one that traps nothing, has no value. At 30 sites of ten such defects in three compositions, r²SCAN's search was repeated with up to twice the starts and other random shakes. Of their 55 forms, 51 kept their energy within 0.05 eV. The other four differed by 0.3 to 0.5 eV (20 to 35% of r²SCAN's mean gap), two each way, so a search can miss a lower form. In cells four times as large, relaxed again in r²SCAN at the lower cutoff and with no new search, 55 formation energies moved by 0.13 eV, and 39 levels by 0.12 (root mean squares; both about 9% of that gap). Those of charged added O, of two holes and of two trapped electrons moved by up to 0.5. At the same structures, 16 r²SCAN levels differed in VASP by 0.04 eV, and 47 formation energies by 0.08 (root mean squares; 3 and 6% of that gap). From each method's conduction edge, 27 two-electron levels of added O, and of N, F or Cl in an O's place, lay on average 0.60 eV higher in r²SCAN than in the RPA with G₀W₀'s edge, and 0.42 higher in HSE06 (20 and 14% of G₀W₀'s gap). DD-PBE0's and HISS's differed from the RPA's by 2 and 4% of it (root mean squares). No energy or level of this defect in an amorphous film was compared with a measurement, so those and their trends with composition are unchecked. We found no sound measured energy of a peroxide of In, Ga or Zn. In crystals, the enthalpies of making Li₂O₂, SrO₂ and BaO₂ from their metals' oxides and O₂ were compared with measured ones, at 298 K and with r²SCAN's harmonic modes. HSE06's were too high by 0.29 eV for each added O (a root mean square; 49% of their size), which misses our bar of 0.2 eV, DD-PBE0's by 49%, HISS's by 41% and r²SCAN's by 27%. HSE06's changes between metals were off by 17% of the measured changes, within our bar of 50%. HSE06's gap of amorphous InGaZnO₄ is 21% under measured ones, and DD-PBE0's and HISS's are 8 to 9% over."], "members": [{"member": "cell 1, site 125", "r²SCAN": 0.54, "HSE06": 1.25, "DD-PBE0": 1.68, "HSE06, relaxed": 1.33}, {"member": "cell 1, site 134", "note": "A form of it settled lower while its hops were searched.", "HSE06": 1.22, "DD-PBE0": 1.65, "HSE06, relaxed": 1.27}, {"member": "cell 2, site 101", "r²SCAN": 0.8, "HSE06": 1.47, "DD-PBE0": 1.9, "HSE06, relaxed": 1.49}, {"member": "cell 2, site 149", "r²SCAN": 0.47, "HSE06": 1.09, "DD-PBE0": 1.51, "HSE06, relaxed": 1.1}, {"member": "cell 3, site 124", "r²SCAN": 0.51, "HSE06": 1.23, "DD-PBE0": 1.66, "HSE06, relaxed": 1.23}, {"member": "cell 3, site 81", "r²SCAN": 0.5, "HSE06": 1.22, "DD-PBE0": 1.66, "HSE06, relaxed": 1.23}, {"member": "cell 4, site 80", "r²SCAN": 0.6, "HSE06": 1.29, "DD-PBE0": 1.72, "HSE06, relaxed": 1.28}, {"member": "cell 4, site 85", "note": "Its charges' forms lie 2.5 Å apart. A form of it settled lower while its hops were searched.", "r²SCAN": 0.37, "HSE06": 0.98, "DD-PBE0": 1.41, "HSE06, relaxed": 1.01}, {"member": "cell 5, site 160", "r²SCAN": 0.7, "HSE06": 1.32, "DD-PBE0": 1.74, "HSE06, relaxed": 1.2}, {"member": "cell 5, site 170", "note": "Its defect led to a lower form of the cell.", "r²SCAN": 0.5, "HSE06": 1.18, "DD-PBE0": 1.61}, {"member": "cell 6, site 137", "note": "Its defect led to a lower form of the cell.", "r²SCAN": 0.32, "HSE06": 0.96, "DD-PBE0": 1.39, "HSE06, relaxed": 0.96}, {"member": "cell 6, site 78", "note": "A form of it settled lower while its hops were searched.", "r²SCAN": 0.26, "HSE06": 0.87, "DD-PBE0": 1.31, "HSE06, relaxed": 0.89}, {"member": "cell 7, site 137", "note": "Its defect led to a lower form of the cell.", "r²SCAN": 0.08, "HSE06": 0.77, "DD-PBE0": 1.2, "HSE06, relaxed": 0.81}, {"member": "cell 7, site 164", "r²SCAN": 0.42, "HSE06": 1.01, "DD-PBE0": 1.43, "HSE06, relaxed": 1.04}, {"member": "cell 8, site 142", "r²SCAN": -0.03, "HSE06": 0.68, "DD-PBE0": 1.12, "HSE06, relaxed": 0.75}, {"member": "cell 8, site 99", "note": "Its defect led to a lower form of the cell.", "r²SCAN": 0.34, "HSE06": 1.01, "DD-PBE0": 1.45, "HSE06, relaxed": 1.07}]}, {"quantity": "the correlation energy U, which is the second electron's level less the first's, in eV", "methods_and_checks": ["Plane-wave PAW DFT in our DFT code, in periodic amorphous cells of about 72 metal atoms that a learned potential quenched and r²SCAN relaxed. r²SCAN found the structures, and the hybrids are single points there. DD-PBE0 has 1/ε∞ of exact exchange, and HISS is a double range-separated hybrid. Each site is an O that was chosen at random, apart from its cell's others. \"HSE06, relaxed\" is no single point, but has each structure converged again in HSE06. At each charge DFT relaxed starting structures about the site. Where a first round of those gave a form of the wanted sort, with an even number of electrons, a learned potential proposed more. The lowest form of that sort was taken, which needn't be the lowest in the cell. Where hops were searched, it then settled, step by step, into any lower minimum that it reaches with its charge kept, either over less than 0.2 eV or, if that minimum is no hop away, by a way no higher than its lowest hop. The film wasn't annealed about it. At −2 the added O is an oxide ion like the rest, and is taken to be the one that is left over when all O are matched to the perfect film's sites by the least movement. At 0 two O are bonded, as a peroxide. The first starts lay within about 3.5 Å of the chosen O, and were followed wherever they relaxed to. The charge −1, which has one hole within 4.2 Å of the added O, was searched from their forms. A single hole counts as trapped if two atoms have at least 0.45 of its spin in r²SCAN, by Hirshfeld's moments. r²SCAN tends to spread a hole, and to distort the film too little about it. It may find none where a hybrid would, and the hybrids' single points may bind one too weakly. That, or a missed form, would make the correlation energy U too low. So a hole was also relaxed in HSE06 directly, with the metals pushed back from one O near the defect, and the spin set there. It began from r²SCAN's lowest minimum, or from the form with no hole, and r²SCAN's starts may include its result. In \"HSE06, relaxed\", levels and comparisons between sites take the lower of the two forms, unless that hole went over 4.2 Å away. Where it's over 0.1 eV the lower, those comparisons leave out the other methods' values that involve this charge, as a film's means always do. They leave out those values in every method where HSE06's hole didn't stay at the defect, and r²SCAN's lies over 0.2 eV above one that spread or went elsewhere. A formation energy has the Fermi level at the same method's conduction edge, counts O from ½O₂ at rest, and has Kumagai and Oba's correction for a charge's images. A level (q/q′) is the Fermi level at which those charges' lowest forms tie. Unless they say otherwise, levels are counted from the same method's conduction edge in the perfect cell, with its atoms at rest, so a positive one is in the band. The valence edge is that cell's highest filled level, and a level under it means that the holes would rather be in the band. Two charges' forms may lie at different places, and what is calculated from both then includes the energy of that move. A site that has no such form, as one that traps nothing, has no value. At 30 sites of ten such defects in three compositions, r²SCAN's search was repeated with up to twice the starts and other random shakes. Of their 55 forms, 51 kept their energy within 0.05 eV. The other four differed by 0.3 to 0.5 eV (20 to 35% of r²SCAN's mean gap), two each way, so a search can miss a lower form. In cells four times as large, relaxed again in r²SCAN at the lower cutoff and with no new search, 55 formation energies moved by 0.13 eV, and 39 levels by 0.12 (root mean squares; both about 9% of that gap). Those of charged added O, of two holes and of two trapped electrons moved by up to 0.5. At the same structures, 16 r²SCAN levels differed in VASP by 0.04 eV, and 47 formation energies by 0.08 (root mean squares; 3 and 6% of that gap). From each method's conduction edge, 27 two-electron levels of added O, and of N, F or Cl in an O's place, lay on average 0.60 eV higher in r²SCAN than in the RPA with G₀W₀'s edge, and 0.42 higher in HSE06 (20 and 14% of G₀W₀'s gap). DD-PBE0's and HISS's differed from the RPA's by 2 and 4% of it (root mean squares). No energy or level of this defect in an amorphous film was compared with a measurement, so those and their trends with composition are unchecked. We found no sound measured energy of a peroxide of In, Ga or Zn. In crystals, the enthalpies of making Li₂O₂, SrO₂ and BaO₂ from their metals' oxides and O₂ were compared with measured ones, at 298 K and with r²SCAN's harmonic modes. HSE06's were too high by 0.29 eV for each added O (a root mean square; 49% of their size), which misses our bar of 0.2 eV, DD-PBE0's by 49%, HISS's by 41% and r²SCAN's by 27%. HSE06's changes between metals were off by 17% of the measured changes, within our bar of 50%. HSE06's gap of amorphous InGaZnO₄ is 21% under measured ones, and DD-PBE0's and HISS's are 8 to 9% over."], "members": [{"member": "cell 1, site 125", "note": "Its charges' forms lie up to 3.6 Å apart.", "r²SCAN": -1.05, "HSE06": -1.47, "DD-PBE0": -1.49, "HSE06, relaxed": -1.44}, {"member": "cell 1, site 134", "note": "Its charges' forms lie up to 4.8 Å apart. A form of it settled lower while its hops were searched.", "r²SCAN": -0.34, "HSE06": -0.86, "DD-PBE0": -0.87, "HSE06, relaxed": -0.9}, {"member": "cell 2, site 101", "r²SCAN": -0.72, "HSE06": -1.11, "DD-PBE0": -1.12, "HSE06, relaxed": -1.11}, {"member": "cell 2, site 149", "note": "Its charges' forms lie up to 8.2 Å apart.", "r²SCAN": -0.85, "HSE06": -1.4, "DD-PBE0": -1.43, "HSE06, relaxed": -1.39}, {"member": "cell 3, site 124", "note": "Its charges' forms lie up to 4.0 Å apart.", "r²SCAN": -0.56, "HSE06": -0.84, "DD-PBE0": -0.85, "HSE06, relaxed": -0.86}, {"member": "cell 3, site 81", "note": "Its charges' forms lie up to 3.0 Å apart.", "r²SCAN": -0.5, "HSE06": -0.89, "DD-PBE0": -0.9, "HSE06, relaxed": -0.91}, {"member": "cell 4, site 80", "note": "Its charges' forms lie up to 7.6 Å apart.", "r²SCAN": -0.54, "HSE06": -0.94, "DD-PBE0": -0.95, "HSE06, relaxed": -0.97}, {"member": "cell 4, site 85", "note": "Its charges' forms lie up to 7.9 Å apart. A form of it settled lower while its hops were searched.", "r²SCAN": -0.12, "HSE06": -0.44, "DD-PBE0": -0.45, "HSE06, relaxed": -0.45}, {"member": "cell 5, site 160", "note": "Its charges' forms lie up to 4.2 Å apart.", "r²SCAN": -0.24, "DD-PBE0": -0.85}, {"member": "cell 5, site 170", "note": "Its defect led to a lower form of the cell. Its charges' forms lie up to 6.5 Å apart.", "r²SCAN": -0.56, "HSE06": -0.93, "DD-PBE0": -0.94, "HSE06, relaxed": -0.93}, {"member": "cell 6, site 137", "note": "Its defect led to a lower form of the cell. Its charges' forms lie up to 5.6 Å apart. A form of it settled lower while its hops were searched.", "r²SCAN": -0.32, "HSE06": -0.65, "DD-PBE0": -0.64, "HSE06, relaxed": -0.66}, {"member": "cell 6, site 78", "note": "Its charges' forms lie up to 6.4 Å apart. A form of it settled lower while its hops were searched.", "r²SCAN": -0.95, "HSE06": -1.38, "DD-PBE0": -1.38, "HSE06, relaxed": -1.37}, {"member": "cell 7, site 137", "note": "Its defect led to a lower form of the cell. Its charges' forms lie up to 2.1 Å apart.", "r²SCAN": -0.78, "HSE06": -1.21, "DD-PBE0": -1.23, "HSE06, relaxed": -1.22}, {"member": "cell 7, site 164", "note": "Its charges' forms lie up to 6.7 Å apart.", "HSE06": -0.98, "DD-PBE0": -0.98, "HSE06, relaxed": -0.96}, {"member": "cell 8, site 142", "note": "Its charges' forms lie up to 3.3 Å apart.", "r²SCAN": -1.13, "HSE06": -1.33, "DD-PBE0": -1.33, "HSE06, relaxed": -1.27}, {"member": "cell 8, site 99", "note": "Its defect led to a lower form of the cell.", "r²SCAN": -0.93, "HSE06": -1.48, "HSE06, relaxed": -1.47}]}, {"quantity": "the formation energy at charge 0, in eV", "methods_and_checks": ["Plane-wave PAW DFT in our DFT code, in periodic amorphous cells of about 72 metal atoms that a learned potential quenched and r²SCAN relaxed. r²SCAN found the structures, and the hybrids are single points there. DD-PBE0 has 1/ε∞ of exact exchange, and HISS is a double range-separated hybrid. Each site is an O that was chosen at random, apart from its cell's others. \"HSE06, relaxed\" is no single point, but has each structure converged again in HSE06. At each charge DFT relaxed starting structures about the site. Where a first round of those gave a form of the wanted sort, with an even number of electrons, a learned potential proposed more. The lowest form of that sort was taken, which needn't be the lowest in the cell. Where hops were searched, it then settled, step by step, into any lower minimum that it reaches with its charge kept, either over less than 0.2 eV or, if that minimum is no hop away, by a way no higher than its lowest hop. The film wasn't annealed about it. At −2 the added O is an oxide ion like the rest, and is taken to be the one that is left over when all O are matched to the perfect film's sites by the least movement. At 0 two O are bonded, as a peroxide. The first starts lay within about 3.5 Å of the chosen O, and were followed wherever they relaxed to. The charge −1, which has one hole within 4.2 Å of the added O, was searched from their forms. A single hole counts as trapped if two atoms have at least 0.45 of its spin in r²SCAN, by Hirshfeld's moments. r²SCAN tends to spread a hole, and to distort the film too little about it. It may find none where a hybrid would, and the hybrids' single points may bind one too weakly. That, or a missed form, would make the correlation energy U too low. So a hole was also relaxed in HSE06 directly, with the metals pushed back from one O near the defect, and the spin set there. It began from r²SCAN's lowest minimum, or from the form with no hole, and r²SCAN's starts may include its result. In \"HSE06, relaxed\", levels and comparisons between sites take the lower of the two forms, unless that hole went over 4.2 Å away. Where it's over 0.1 eV the lower, those comparisons leave out the other methods' values that involve this charge, as a film's means always do. They leave out those values in every method where HSE06's hole didn't stay at the defect, and r²SCAN's lies over 0.2 eV above one that spread or went elsewhere. A formation energy has the Fermi level at the same method's conduction edge, counts O from ½O₂ at rest, and has Kumagai and Oba's correction for a charge's images. A level (q/q′) is the Fermi level at which those charges' lowest forms tie. Unless they say otherwise, levels are counted from the same method's conduction edge in the perfect cell, with its atoms at rest, so a positive one is in the band. The valence edge is that cell's highest filled level, and a level under it means that the holes would rather be in the band. Two charges' forms may lie at different places, and what is calculated from both then includes the energy of that move. A site that has no such form, as one that traps nothing, has no value. At 30 sites of ten such defects in three compositions, r²SCAN's search was repeated with up to twice the starts and other random shakes. Of their 55 forms, 51 kept their energy within 0.05 eV. The other four differed by 0.3 to 0.5 eV (20 to 35% of r²SCAN's mean gap), two each way, so a search can miss a lower form. In cells four times as large, relaxed again in r²SCAN at the lower cutoff and with no new search, 55 formation energies moved by 0.13 eV, and 39 levels by 0.12 (root mean squares; both about 9% of that gap). Those of charged added O, of two holes and of two trapped electrons moved by up to 0.5. At the same structures, 16 r²SCAN levels differed in VASP by 0.04 eV, and 47 formation energies by 0.08 (root mean squares; 3 and 6% of that gap). From each method's conduction edge, 27 two-electron levels of added O, and of N, F or Cl in an O's place, lay on average 0.60 eV higher in r²SCAN than in the RPA with G₀W₀'s edge, and 0.42 higher in HSE06 (20 and 14% of G₀W₀'s gap). DD-PBE0's and HISS's differed from the RPA's by 2 and 4% of it (root mean squares). No energy or level of this defect in an amorphous film was compared with a measurement, so those and their trends with composition are unchecked. We found no sound measured energy of a peroxide of In, Ga or Zn. In crystals, the enthalpies of making Li₂O₂, SrO₂ and BaO₂ from their metals' oxides and O₂ were compared with measured ones, at 298 K and with r²SCAN's harmonic modes. HSE06's were too high by 0.29 eV for each added O (a root mean square; 49% of their size), which misses our bar of 0.2 eV, DD-PBE0's by 49%, HISS's by 41% and r²SCAN's by 27%. HSE06's changes between metals were off by 17% of the measured changes, within our bar of 50%. HSE06's gap of amorphous InGaZnO₄ is 21% under measured ones, and DD-PBE0's and HISS's are 8 to 9% over."], "members": [{"member": "cell 1, site 125", "HSE06": 0.69, "DD-PBE0": 0.67, "HSE06, relaxed": 0.7}, {"member": "cell 1, site 134", "r²SCAN": 0.79, "HSE06": 0.91, "DD-PBE0": 0.9, "HSE06, relaxed": 0.86}, {"member": "cell 2, site 101", "r²SCAN": 0.97, "HSE06": 1.18, "DD-PBE0": 1.17, "HSE06, relaxed": 1.16}, {"member": "cell 2, site 149", "r²SCAN": 0.71, "HSE06": 0.86, "DD-PBE0": 0.85, "HSE06, relaxed": 0.86}, {"member": "cell 3, site 124", "r²SCAN": 0.69, "HSE06": 0.96, "DD-PBE0": 0.95, "HSE06, relaxed": 0.96}, {"member": "cell 3, site 81", "r²SCAN": 0.75, "HSE06": 0.92, "DD-PBE0": 0.9, "HSE06, relaxed": 0.91}, {"member": "cell 4, site 80", "r²SCAN": 1.04, "HSE06": 1.22, "DD-PBE0": 1.21, "HSE06, relaxed": 1.22}, {"member": "cell 4, site 85", "r²SCAN": 1.09, "HSE06": 1.3, "DD-PBE0": 1.29, "HSE06, relaxed": 1.28}, {"member": "cell 5, site 160", "r²SCAN": 0.76, "DD-PBE0": 0.8, "HSE06, relaxed": 0.92}, {"member": "cell 5, site 170", "note": "Its defect led to a lower form of the cell.", "r²SCAN": 0.73, "HSE06": 0.9, "DD-PBE0": 0.89, "HSE06, relaxed": 0.88}, {"member": "cell 6, site 137", "note": "Its defect led to a lower form of the cell. A form of it settled lower while its hops were searched.", "r²SCAN": 0.95, "HSE06": 1.26, "DD-PBE0": 1.26, "HSE06, relaxed": 1.26}, {"member": "cell 6, site 78", "r²SCAN": 0.94, "HSE06": 1.16, "DD-PBE0": 1.15, "HSE06, relaxed": 1.14}, {"member": "cell 7, site 137", "note": "Its defect led to a lower form of the cell.", "r²SCAN": 0.68, "HSE06": 0.87, "DD-PBE0": 0.86, "HSE06, relaxed": 0.85}, {"member": "cell 7, site 164", "r²SCAN": 1.01, "HSE06": 1.2}, {"member": "cell 8, site 142", "r²SCAN": 0.86, "HSE06": 0.96, "DD-PBE0": 0.95, "HSE06, relaxed": 0.91}, {"member": "cell 8, site 99", "note": "Its defect led to a lower form of the cell.", "r²SCAN": 0.42, "DD-PBE0": 0.51, "HSE06, relaxed": 0.54}]}, {"quantity": "the formation energy at charge −1, in eV", "methods_and_checks": ["Plane-wave PAW DFT in our DFT code, in periodic amorphous cells of about 72 metal atoms that a learned potential quenched and r²SCAN relaxed. r²SCAN found the structures, and the hybrids are single points there. DD-PBE0 has 1/ε∞ of exact exchange, and HISS is a double range-separated hybrid. Each site is an O that was chosen at random, apart from its cell's others. \"HSE06, relaxed\" is no single point, but has each structure converged again in HSE06. At each charge DFT relaxed starting structures about the site. Where a first round of those gave a form of the wanted sort, with an even number of electrons, a learned potential proposed more. The lowest form of that sort was taken, which needn't be the lowest in the cell. Where hops were searched, it then settled, step by step, into any lower minimum that it reaches with its charge kept, either over less than 0.2 eV or, if that minimum is no hop away, by a way no higher than its lowest hop. The film wasn't annealed about it. At −2 the added O is an oxide ion like the rest, and is taken to be the one that is left over when all O are matched to the perfect film's sites by the least movement. At 0 two O are bonded, as a peroxide. The first starts lay within about 3.5 Å of the chosen O, and were followed wherever they relaxed to. The charge −1, which has one hole within 4.2 Å of the added O, was searched from their forms. A single hole counts as trapped if two atoms have at least 0.45 of its spin in r²SCAN, by Hirshfeld's moments. r²SCAN tends to spread a hole, and to distort the film too little about it. It may find none where a hybrid would, and the hybrids' single points may bind one too weakly. That, or a missed form, would make the correlation energy U too low. So a hole was also relaxed in HSE06 directly, with the metals pushed back from one O near the defect, and the spin set there. It began from r²SCAN's lowest minimum, or from the form with no hole, and r²SCAN's starts may include its result. In \"HSE06, relaxed\", levels and comparisons between sites take the lower of the two forms, unless that hole went over 4.2 Å away. Where it's over 0.1 eV the lower, those comparisons leave out the other methods' values that involve this charge, as a film's means always do. They leave out those values in every method where HSE06's hole didn't stay at the defect, and r²SCAN's lies over 0.2 eV above one that spread or went elsewhere. A formation energy has the Fermi level at the same method's conduction edge, counts O from ½O₂ at rest, and has Kumagai and Oba's correction for a charge's images. A level (q/q′) is the Fermi level at which those charges' lowest forms tie. Unless they say otherwise, levels are counted from the same method's conduction edge in the perfect cell, with its atoms at rest, so a positive one is in the band. The valence edge is that cell's highest filled level, and a level under it means that the holes would rather be in the band. Two charges' forms may lie at different places, and what is calculated from both then includes the energy of that move. A site that has no such form, as one that traps nothing, has no value. At 30 sites of ten such defects in three compositions, r²SCAN's search was repeated with up to twice the starts and other random shakes. Of their 55 forms, 51 kept their energy within 0.05 eV. The other four differed by 0.3 to 0.5 eV (20 to 35% of r²SCAN's mean gap), two each way, so a search can miss a lower form. In cells four times as large, relaxed again in r²SCAN at the lower cutoff and with no new search, 55 formation energies moved by 0.13 eV, and 39 levels by 0.12 (root mean squares; both about 9% of that gap). Those of charged added O, of two holes and of two trapped electrons moved by up to 0.5. At the same structures, 16 r²SCAN levels differed in VASP by 0.04 eV, and 47 formation energies by 0.08 (root mean squares; 3 and 6% of that gap). From each method's conduction edge, 27 two-electron levels of added O, and of N, F or Cl in an O's place, lay on average 0.60 eV higher in r²SCAN than in the RPA with G₀W₀'s edge, and 0.42 higher in HSE06 (20 and 14% of G₀W₀'s gap). DD-PBE0's and HISS's differed from the RPA's by 2 and 4% of it (root mean squares). No energy or level of this defect in an amorphous film was compared with a measurement, so those and their trends with composition are unchecked. We found no sound measured energy of a peroxide of In, Ga or Zn. In crystals, the enthalpies of making Li₂O₂, SrO₂ and BaO₂ from their metals' oxides and O₂ were compared with measured ones, at 298 K and with r²SCAN's harmonic modes. HSE06's were too high by 0.29 eV for each added O (a root mean square; 49% of their size), which misses our bar of 0.2 eV, DD-PBE0's by 49%, HISS's by 41% and r²SCAN's by 27%. HSE06's changes between metals were off by 17% of the measured changes, within our bar of 50%. HSE06's gap of amorphous InGaZnO₄ is 21% under measured ones, and DD-PBE0's and HISS's are 8 to 9% over."], "members": [{"member": "cell 1, site 125", "note": "Its own metals are In3Ga.", "r²SCAN": 0.73, "HSE06": 0.97, "DD-PBE0": 0.62, "HSE06, relaxed": 0.91}, {"member": "cell 1, site 134", "note": "Its own metals are In2Ga.", "r²SCAN": 0.26, "HSE06": 0.55, "DD-PBE0": 0.2}, {"member": "cell 2, site 101", "note": "Its own metals are In3Ga.", "r²SCAN": 0.95, "HSE06": 1.22, "DD-PBE0": 0.88, "HSE06, relaxed": 1.18}, {"member": "cell 2, site 149", "note": "Its own metals are In3Ga.", "r²SCAN": 0.5, "DD-PBE0": 0.47, "HSE06, relaxed": 0.77}, {"member": "cell 3, site 124", "note": "Its own metals are In2Ga.", "r²SCAN": 0.38, "HSE06": 0.64, "HSE06, relaxed": 0.61}, {"member": "cell 3, site 81", "note": "Its own metals are In2Ga.", "r²SCAN": 0.38, "HSE06": 0.64, "HSE06, relaxed": 0.61}, {"member": "cell 4, site 80", "note": "Its own metals are InGa2.", "r²SCAN": 0.68, "HSE06": 0.94, "DD-PBE0": 0.59, "HSE06, relaxed": 0.89}, {"member": "cell 4, site 85", "note": "Its own metals are In3Ga.", "r²SCAN": 0.08, "HSE06": 0.21, "DD-PBE0": -0.14, "HSE06, relaxed": 0.16}, {"member": "cell 5, site 160", "note": "Its own metals are In3.", "HSE06, relaxed": 0.6}, {"member": "cell 5, site 170", "note": "Its own metals are In3. Its defect led to a lower form of the cell.", "r²SCAN": 0.35, "DD-PBE0": 0.22}, {"member": "cell 6, site 137", "note": "Its own metals are In2Ga. Its defect led to a lower form of the cell.", "r²SCAN": 0.07, "HSE06": 0.38, "DD-PBE0": 0.03, "HSE06, relaxed": 0.36}, {"member": "cell 6, site 78", "note": "Its own metals are InGa2.", "r²SCAN": 0.61, "HSE06": 0.85, "DD-PBE0": 0.5, "HSE06, relaxed": 0.78}, {"member": "cell 7, site 137", "note": "Its own metals are InGa. Its defect led to a lower form of the cell.", "r²SCAN": 0.46, "HSE06": 0.72, "DD-PBE0": 0.38, "HSE06, relaxed": 0.69}, {"member": "cell 7, site 164", "note": "Its own metals are In2Ga.", "r²SCAN": 0.62, "HSE06": 0.81, "DD-PBE0": 0.45, "HSE06, relaxed": 0.75}, {"member": "cell 8, site 142", "note": "Its own metals are In3.", "r²SCAN": 0.61, "HSE06": 0.65}, {"member": "cell 8, site 99", "note": "Its own metals are In3. Its defect led to a lower form of the cell.", "r²SCAN": 0.46, "HSE06": 0.76, "DD-PBE0": 0.42, "HSE06, relaxed": 0.73}]}, {"quantity": "the formation energy at charge −2, in eV", "methods_and_checks": ["Plane-wave PAW DFT in our DFT code, in periodic amorphous cells of about 72 metal atoms that a learned potential quenched and r²SCAN relaxed. r²SCAN found the structures, and the hybrids are single points there. DD-PBE0 has 1/ε∞ of exact exchange, and HISS is a double range-separated hybrid. Each site is an O that was chosen at random, apart from its cell's others. \"HSE06, relaxed\" is no single point, but has each structure converged again in HSE06. At each charge DFT relaxed starting structures about the site. Where a first round of those gave a form of the wanted sort, with an even number of electrons, a learned potential proposed more. The lowest form of that sort was taken, which needn't be the lowest in the cell. Where hops were searched, it then settled, step by step, into any lower minimum that it reaches with its charge kept, either over less than 0.2 eV or, if that minimum is no hop away, by a way no higher than its lowest hop. The film wasn't annealed about it. At −2 the added O is an oxide ion like the rest, and is taken to be the one that is left over when all O are matched to the perfect film's sites by the least movement. At 0 two O are bonded, as a peroxide. The first starts lay within about 3.5 Å of the chosen O, and were followed wherever they relaxed to. The charge −1, which has one hole within 4.2 Å of the added O, was searched from their forms. A single hole counts as trapped if two atoms have at least 0.45 of its spin in r²SCAN, by Hirshfeld's moments. r²SCAN tends to spread a hole, and to distort the film too little about it. It may find none where a hybrid would, and the hybrids' single points may bind one too weakly. That, or a missed form, would make the correlation energy U too low. So a hole was also relaxed in HSE06 directly, with the metals pushed back from one O near the defect, and the spin set there. It began from r²SCAN's lowest minimum, or from the form with no hole, and r²SCAN's starts may include its result. In \"HSE06, relaxed\", levels and comparisons between sites take the lower of the two forms, unless that hole went over 4.2 Å away. Where it's over 0.1 eV the lower, those comparisons leave out the other methods' values that involve this charge, as a film's means always do. They leave out those values in every method where HSE06's hole didn't stay at the defect, and r²SCAN's lies over 0.2 eV above one that spread or went elsewhere. A formation energy has the Fermi level at the same method's conduction edge, counts O from ½O₂ at rest, and has Kumagai and Oba's correction for a charge's images. A level (q/q′) is the Fermi level at which those charges' lowest forms tie. Unless they say otherwise, levels are counted from the same method's conduction edge in the perfect cell, with its atoms at rest, so a positive one is in the band. The valence edge is that cell's highest filled level, and a level under it means that the holes would rather be in the band. Two charges' forms may lie at different places, and what is calculated from both then includes the energy of that move. A site that has no such form, as one that traps nothing, has no value. At 30 sites of ten such defects in three compositions, r²SCAN's search was repeated with up to twice the starts and other random shakes. Of their 55 forms, 51 kept their energy within 0.05 eV. The other four differed by 0.3 to 0.5 eV (20 to 35% of r²SCAN's mean gap), two each way, so a search can miss a lower form. In cells four times as large, relaxed again in r²SCAN at the lower cutoff and with no new search, 55 formation energies moved by 0.13 eV, and 39 levels by 0.12 (root mean squares; both about 9% of that gap). Those of charged added O, of two holes and of two trapped electrons moved by up to 0.5. At the same structures, 16 r²SCAN levels differed in VASP by 0.04 eV, and 47 formation energies by 0.08 (root mean squares; 3 and 6% of that gap). From each method's conduction edge, 27 two-electron levels of added O, and of N, F or Cl in an O's place, lay on average 0.60 eV higher in r²SCAN than in the RPA with G₀W₀'s edge, and 0.42 higher in HSE06 (20 and 14% of G₀W₀'s gap). DD-PBE0's and HISS's differed from the RPA's by 2 and 4% of it (root mean squares). No energy or level of this defect in an amorphous film was compared with a measurement, so those and their trends with composition are unchecked. We found no sound measured energy of a peroxide of In, Ga or Zn. In crystals, the enthalpies of making Li₂O₂, SrO₂ and BaO₂ from their metals' oxides and O₂ were compared with measured ones, at 298 K and with r²SCAN's harmonic modes. HSE06's were too high by 0.29 eV for each added O (a root mean square; 49% of their size), which misses our bar of 0.2 eV, DD-PBE0's by 49%, HISS's by 41% and r²SCAN's by 27%. HSE06's changes between metals were off by 17% of the measured changes, within our bar of 50%. HSE06's gap of amorphous InGaZnO₄ is 21% under measured ones, and DD-PBE0's and HISS's are 8 to 9% over."], "members": [{"member": "cell 1, site 125", "note": "Its own metals are In3Ga.", "r²SCAN": -0.16, "HSE06": -0.22, "DD-PBE0": -0.91, "HSE06, relaxed": -0.31}, {"member": "cell 1, site 134", "note": "Its own metals are In3Ga. A form of it settled lower while its hops were searched.", "r²SCAN": -0.62, "HSE06": -0.68, "DD-PBE0": -1.37, "HSE06, relaxed": -0.8}, {"member": "cell 2, site 101", "note": "Its own metals are In3Ga.", "r²SCAN": 0.21, "HSE06": 0.16, "HSE06, relaxed": 0.08}, {"member": "cell 2, site 149", "note": "Its own metals are In3Ga.", "r²SCAN": -0.56, "HSE06": -0.63, "DD-PBE0": -1.33, "HSE06, relaxed": -0.71}, {"member": "cell 3, site 124", "note": "Its own metals are In2Ga.", "DD-PBE0": -1.22, "HSE06, relaxed": -0.6}, {"member": "cell 3, site 81", "note": "Its own metals are In2Ga.", "DD-PBE0": -1.22, "HSE06, relaxed": -0.6}, {"member": "cell 4, site 80", "note": "Its own metals are InGa2.", "DD-PBE0": -0.98, "HSE06, relaxed": -0.42}, {"member": "cell 4, site 85", "note": "Its own metals are In2Ga. A form of it settled lower while its hops were searched.", "r²SCAN": -1.05, "HSE06": -1.32, "DD-PBE0": -2.03, "HSE06, relaxed": -1.42}, {"member": "cell 5, site 160", "note": "Its own metals are In3."}, {"member": "cell 5, site 170", "note": "Its own metals are In4. Its defect led to a lower form of the cell.", "r²SCAN": -0.6, "HSE06": -0.69, "DD-PBE0": -1.39, "HSE06, relaxed": -0.76}, {"member": "cell 6, site 137", "note": "Its own metals are In2Ga2. Its defect led to a lower form of the cell.", "r²SCAN": -1.13, "HSE06": -1.14, "DD-PBE0": -1.84, "HSE06, relaxed": -1.2}, {"member": "cell 6, site 78", "note": "Its own metals are In2Ga. A form of it settled lower while its hops were searched.", "r²SCAN": -0.68, "HSE06": -0.84, "DD-PBE0": -1.53, "HSE06, relaxed": -0.95}, {"member": "cell 7, site 137", "note": "Its own metals are In3Ga. Its defect led to a lower form of the cell.", "r²SCAN": -0.54, "HSE06": -0.63, "DD-PBE0": -1.34, "HSE06, relaxed": -0.69}, {"member": "cell 7, site 164", "note": "Its own metals are In2Ga.", "r²SCAN": -0.34, "HSE06": -0.56, "DD-PBE0": -1.27, "HSE06, relaxed": -0.66}, {"member": "cell 8, site 142", "note": "Its own metals are In3Ga.", "r²SCAN": -0.78, "HSE06": -0.99, "DD-PBE0": -1.7, "HSE06, relaxed": -1.05}, {"member": "cell 8, site 99", "note": "Its own metals are In3Ga. Its defect led to a lower form of the cell.", "r²SCAN": -0.42, "DD-PBE0": -1.18, "HSE06, relaxed": -0.55}]}]}